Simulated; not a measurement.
{"material": "Zr2Cu", "space_group": "C2/m (12)", "method": "Plane-wave PAW DFT in our DFT code, on a perfect, fully ordered crystal, which may really be disordered, or stable only at another pressure or temperature. The main method, r²SCAN, relaxed it at 0 K within its space group, and searched its primitive cell for a lower electronic or magnetic state. Its Fermi surface is in r²SCAN, PBEsol, LAK (the meta-GGA of Lebeda, Aschebrock and Kümmel), HSE06 and r²SCAN with spin–orbit coupling, all from that structure and any moments, with no further search. Spin–orbit coupling is left out unless it's named. The interpolated bands were cut into sheets at a row of energies, for a thermal mean at 295 K, and Chambers's formula was summed over the electrons' semiclassical orbits on them, without magnetic breakdown. Except in any section on phonons, the scattering isn't calculated. Every state is assumed to have either the same mean free path λ or the same relaxation time, whose size then cancels from the weak-field Hall coefficient. In PBEsol and r²SCAN with spin–orbit coupling the sheets are the program's coarser ones, since the run with the usual ones failed. The Hall tensors for assumed scattering in PBEsol and r²SCAN with spin–orbit coupling, at 295 K, and any bands' parts of them, come instead from further runs, in which our own code summed the weak-field limit of Chambers's formula over the sheets' triangles, with no orbits. Those sheets were cut at the usual accuracy.", "definitions": "The Hall tensor R is that of E = (R B) × J, and is negative for electrons. Its mean is a third of its trace. The Hall density is 1/|eR|, from that mean, and counts the carriers only for a single round pocket. ρλ is the resistivity times an equal path, and its mean is that of the mean conductivity. The Hall mobility is the size of the mean R over the mean resistivity, so in an anisotropic metal it mixes directions. It's left out where the anisotropy is extreme, or puts it above the mobility for every choice of axes. The ballistic conductance is per area of the named plane. x lies along a, y in the plane of a and b, and z at right angles to both.", "tests": "Our tests, as shares of a Hall tensor's largest component (or of 0.5e-10 m³/C, if that is more), for assumed scattering: in the main method, finer meshes and sheets moved about 4,000 metals' tensors at 0 K by a median 0.3%, about one in 100 by over 10%, and the worst by 56%. Our own sum over the triangles stands in for the orbits where the usual sheets failed, where ρλ differs over tenfold between directions, or where the tensors at 0 and 295 K lie very far apart. In PBEsol, VASP with BoltzTraP2 repeated 131 cells of up to 8 atoms within a median 2.5% for equal paths and 5% for equal times, though a tenth were over about 20% off, and the worst 73%. The finer settings moved the mean transverse magnetoresistance at 100 T nm by a median 0.3% of itself and up to 20%, where it's over 0.001%. HSE06's k-mesh is twice as coarse as the others', and neither it nor the phonons' meshes were tested.", "lab_check": "Our Hall coefficients missed their lab check, which was fixed beforehand for equal paths. In 15 nonmagnetic compounds at room temperature, two of them silicides and none an aluminide, the main method's differed from the measured ones by a median 59%, with one sign wrong, and 5 of 14 elements' signs were wrong too. For equal times the compounds' differed by 57%, with no sign wrong. With the phonons' own scattering they differed by 39%, with no sign wrong, in the 14 that gave a value. Most of the measurements are of films or were read off figures, and three doubtful ones were left out. Other studies of three of our worst misses, which we looked for only afterwards, differ from those used by up to tenfold and lie nearer to ours, so these figures may overstate our errors up to twofold.", "series": ["The Cu–Zr system: Hall coefficients"], "doubts": ["Some of these results are doubtful; see the notes after them."], "with_the_phonons'_scattering": {"method": "The linearised Boltzmann equation was solved at 295 K, at each functional's own 0 K lattice and without spin–orbit coupling, with harmonic phonons and their couplings from density-functional perturbation theory. It leaves out thermal expansion, anharmonicity, defects and all other scattering. The mean free path is ρλ over the resistivity, averaged over three axes.", "doubts": ["Some of these results are doubtful; see the notes after them."], "by_method": {"r²SCAN": {"Hall_coefficient_1e-10_m3_C": {"xx": 1.19, "xz": -0.414, "yy": -2.16, "zx": -0.289, "zz": -0.244, "mean": -0.404}, "resistivity_uohm_cm": {"xx": 79.0, "xz": 14.3, "yy": 99.9, "zx": 14.3, "zz": 161.0, "mean": 103.0}, "mean_free_path_nm": 1.5, "Hall_mobility_cm2_V_s": 0.39, "cell_lengths_A": [10.638, 3.265, 8.136]}}, "the_resistivity's_lab_check": "This method missed its lab check. At room temperature the main method differed from the measured phonon-limited resistivities of 10 compounds by a factor of 1.6 on average (7 too low). Studies of one compound can differ by 70%. It differed from 16 less certain values, most of which include defects' resistance, by a factor of 1.9 on average (15 too low).", "notes_on_the_results": {"doubts": ["In r²SCAN the program puts the Hall tensor's numerical error at over 5%."]}}, "Hall_coefficient_at_295_K_for_assumed_scattering_1e-10_m3_C": {"r²SCAN": {"equal_mean_free_paths": {"xx": 0.94, "xz": -0.731, "yy": -0.012, "zx": -0.45, "zz": -0.513, "mean": 0.138}, "equal_relaxation_times": {"xx": -0.073, "xz": -0.496, "yy": -2.75, "zx": -0.338, "zz": -1.19, "mean": -1.33}}, "PBEsol": {"equal_mean_free_paths": {"xx": 0.87, "xz": -0.515, "yy": -0.61, "zx": -0.343, "zz": -0.742, "mean": -0.161}, "equal_relaxation_times": {"xx": 0.226, "xz": -0.721, "yy": -1.99, "zx": -0.435, "zz": -0.732, "mean": -0.832}}, "LAK": {"equal_mean_free_paths": {"xx": 0.876, "xz": -0.508, "yy": 0.171, "zx": -0.321, "zz": -0.381, "mean": 0.222}, "equal_relaxation_times": {"xx": -0.86, "xz": 0.049, "yy": -3.95, "zx": -0.086, "zz": -2.05, "mean": -2.29}}, "HSE06": {"equal_mean_free_paths": {"xx": 2.04, "xz": -1.54, "yy": -1.18, "zx": -0.765, "zz": -0.624, "mean": 0.079}, "equal_relaxation_times": {"xx": -0.341, "xz": -0.434, "yy": -4.55, "zx": -0.314, "zz": -2.33, "mean": -2.4}}, "r²SCAN with spin–orbit coupling": {"equal_mean_free_paths": {"xx": 0.911, "xz": -0.775, "yy": -0.03, "zx": -0.472, "zz": -0.505, "mean": 0.126}, "equal_relaxation_times": {"xx": -0.131, "xz": -0.476, "yy": -2.83, "zx": -0.329, "zz": -1.24, "mean": -1.4}}}, "its_mean_for_equal_paths": {"sign": "The methods disagree on its sign.", "range_across_methods_1e-10_m3_C": 0.383, "as_percent_of_their_mean_size": 260.0, "equal_times_give_the_opposite_sign_in": ["r²SCAN", "LAK", "HSE06", "r²SCAN with spin–orbit coupling"]}, "from_that_mean": {"PBEsol": {"sign": "as of electrons", "Hall_density_1e22_per_cm3": 38.9, "Hall_density_per_atom": 7.57, "Hall_mobility_for_each_nm_of_path_cm2_V_s": 0.106}}, "by_band_in_r²SCAN_for_equal_paths": {"about": "The bands near the Fermi level, upwards in energy, but for those with next to no part. Two that a screw axis sticks together on a face of the zone count as one.", "bands": [{"percent_of_the_conductivity": 0.7, "part_of_the_mean_Hall_coefficient_1e-10_m3_C": 0.289}, {"percent_of_the_conductivity": 42.7, "part_of_the_mean_Hall_coefficient_1e-10_m3_C": 1.64}, {"percent_of_the_conductivity": 50.1, "part_of_the_mean_Hall_coefficient_1e-10_m3_C": -0.291}, {"percent_of_the_conductivity": 6.5, "part_of_the_mean_Hall_coefficient_1e-10_m3_C": -1.5}]}, "magnetoresistance": {"about": "The rise of the resistivity in a field, in % and to no finer than 0.001, for equal paths. It depends only on the field times the path. A mean is over fields and currents along x, y and z. These values have no lab check.", "transverse_mean": {"r²SCAN": {"100 T nm": 1.9, "1000 T nm": 50.0}, "PBEsol": {"100 T nm": 2.0, "1000 T nm": 52.0}, "LAK": {"100 T nm": 1.9, "1000 T nm": 50.0}, "HSE06": {"100 T nm": 1.9, "1000 T nm": 49.0}, "r²SCAN with spin–orbit coupling": {"100 T nm": 1.8, "1000 T nm": 50.0}}, "longitudinal_mean": {"r²SCAN": {"100 T nm": 1.2, "1000 T nm": 27.0}, "PBEsol": {"100 T nm": 1.2, "1000 T nm": 29.0}, "LAK": {"100 T nm": 1.2, "1000 T nm": 26.0}, "HSE06": {"100 T nm": 1.1, "1000 T nm": 24.0}, "r²SCAN with spin–orbit coupling": {"100 T nm": 1.1, "1000 T nm": 26.0}}, "in_r²SCAN_at_100_T_nm": {"field along x": {"current along x": 0.81, "current along y": 1.5, "current along z": 2.1}, "field along y": {"current along x": 1.6, "current along y": 1.2, "current along z": 2.6}, "field along z": {"current along x": 1.8, "current along y": 1.9, "current along z": 1.6}}}, "Fermi_surface": {"r²SCAN": {"rho_lambda_1e-16_ohm_m2": {"xx": 12.0, "xz": 1.23, "yy": 15.3, "zx": 1.23, "zz": 23.4, "mean": 15.6}, "mean_speed_1e5_m_s": 2.89, "ballistic_conductance_1e15_S_m2": {"(001)": 0.38, "(100)": 0.499, "(010)": 0.483, "(110)": 0.485, "(101)": 0.386, "(011)": 0.464, "(111)": 0.456}}, "PBEsol": {"rho_lambda_1e-16_ohm_m2": {"xx": 11.9, "xz": 0.833, "yy": 14.9, "zx": 0.833, "zz": 21.8, "mean": 15.2}, "mean_speed_1e5_m_s": 2.78, "ballistic_conductance_1e15_S_m2": {"(001)": 0.399, "(100)": 0.515, "(010)": 0.5, "(110)": 0.5, "(101)": 0.411, "(011)": 0.481, "(111)": 0.473}}, "LAK": {"rho_lambda_1e-16_ohm_m2": {"xx": 12.4, "xz": 1.39, "yy": 15.7, "zx": 1.39, "zz": 25.1, "mean": 16.2}, "mean_speed_1e5_m_s": 2.87, "ballistic_conductance_1e15_S_m2": {"(001)": 0.36, "(100)": 0.478, "(010)": 0.465, "(110)": 0.469, "(101)": 0.364, "(011)": 0.447, "(111)": 0.44}}, "HSE06": {"rho_lambda_1e-16_ohm_m2": {"xx": 12.3, "xz": 0.971, "yy": 16.5, "zx": 0.971, "zz": 28.3, "mean": 16.9}, "mean_speed_1e5_m_s": 3.35, "ballistic_conductance_1e15_S_m2": {"(001)": 0.332, "(100)": 0.471, "(010)": 0.445, "(110)": 0.45, "(101)": 0.345, "(011)": 0.424, "(111)": 0.42}}, "r²SCAN with spin–orbit coupling": {"rho_lambda_1e-16_ohm_m2": {"xx": 12.0, "xz": 1.25, "yy": 15.4, "zx": 1.25, "zz": 23.5, "mean": 15.7}, "mean_speed_1e5_m_s": 2.85, "ballistic_conductance_1e15_S_m2": {"(001)": 0.378, "(100)": 0.496, "(010)": 0.481, "(110)": 0.483, "(101)": 0.384, "(011)": 0.463, "(111)": 0.454}}}, "at_0_K": {"Hall_coefficient_1e-10_m3_C": {"r²SCAN": {"equal_mean_free_paths": {"xx": 2.19, "xz": -0.654, "yy": -0.553, "zx": -0.496, "zz": -0.99, "mean": 0.216}, "equal_relaxation_times": {"xx": 1.38, "xz": -0.429, "yy": -2.64, "zx": -0.429, "zz": -1.26, "mean": -0.841}}}, "largest_change_of_a_component_with_finer_meshes_and_sheets_in_r²SCAN": {"equal_mean_free_paths": {"1e-10_m3_C": 0.003, "percent_of_the_largest_component": 0.2}, "equal_relaxation_times": {"1e-10_m3_C": 0.008, "percent_of_the_largest_component": 0.3}}}, "copper_calculated_likewise": {"Hall_coefficient_at_295_K_1e-10_m3_C": {"with_the_phonons'_scattering": {"r²SCAN": -0.399, "PBEsol": -0.389, "RPBE": -0.477}, "equal_mean_free_paths": {"r²SCAN": -0.357, "PBEsol": -0.358, "LAK": -0.35, "HSE06": -0.375}, "equal_relaxation_times": {"r²SCAN": -0.452, "PBEsol": -0.453, "LAK": -0.444, "HSE06": -0.472}}, "transverse_magnetoresistance_at_100_T_nm_percent": {"r²SCAN": 0.027, "PBEsol": 0.027, "LAK": 0.027, "HSE06": 0.028}}, "structure_in_r²SCAN": {"conventional_cell": {"lengths_A": [10.638, 3.2648, 8.1359], "angles_deg": [90.0, 124.14, 90.0]}, "primitive_vectors_A": [[5.319, -1.6324, 0.0], [5.319, 1.6324, 0.0], [-4.5662, 0.0, 6.7337]], "fractional_sites": [["Zr", 0.0749, 0.0749, 0.3415], ["Zr", 0.9251, 0.9251, 0.6585], ["Zr", 0.3406, 0.3406, 0.9395], ["Zr", 0.6594, 0.6594, 0.0605], ["Cu", 0.3665, 0.3665, 0.3491], ["Cu", 0.6335, 0.6335, 0.6509]]}, "notes_on_the_results": {"doubts": ["In HSE06 the program warned of a possible lower state, with a gap or unpaired spins, though true metals can get that warning too. None was searched for.", "The mean Hall coefficient's sign depends on the scattering: r²SCAN's for equal paths is the opposite of that for equal times and the phonons' own scattering in r²SCAN, and so may be wrong.", "In r²SCAN its bands' parts of the mean Hall coefficient for equal paths nearly cancel, so unequal scattering could change even its sign."]}, "run_times": ["r²SCAN relaxation of the crystal, with a search for lower electronic states, in our DFT code (6 atoms): 610 s on 32 vCPUs (Intel Xeon).", "r²SCAN Fermi sheets at 295 K, with their orbits in a magnetic field, in our DFT code (6 atoms): 410 s on 16 vCPUs (Intel Xeon).", "r²SCAN Fermi sheets at 0 K, with their orbits in a magnetic field, in our DFT code, 2 runs (6 atoms): 99 to 156 s each on 16 vCPUs (AMD EPYC 9755, Intel Xeon).", "PBEsol Fermi sheets at 295 K, with their orbits in a magnetic field, in our DFT code, in which at least one calculation stopped for want of memory: 101 s on 16 vCPUs (AMD EPYC).", "PBEsol Fermi sheets at 295 K, with their orbits in a magnetic field, in our DFT code (6 atoms): 69 s on 16 vCPUs (Intel Xeon).", "LAK Fermi sheets at 295 K, with their orbits in a magnetic field, in our DFT code (6 atoms): 323 s on 16 vCPUs (Intel Xeon).", "HSE06 Fermi sheets at 295 K, with their orbits in a magnetic field, in our DFT code (6 atoms): 229 s on 16 vCPUs (Intel Xeon).", "r²SCAN with spin–orbit coupling Fermi sheets at 295 K, with their orbits in a magnetic field, in our DFT code, in which at least one calculation stopped for want of memory: 186 s on 16 vCPUs (AMD EPYC).", "r²SCAN with spin–orbit coupling Fermi sheets at 295 K, with their orbits in a magnetic field, in our DFT code (6 atoms): 96 s on 16 vCPUs (AMD EPYC).", "r²SCAN phonons and their Hall coefficient, in our DFT code (6 atoms): 2,790 s on 32 vCPUs (AMD EPYC).", "PBEsol Fermi sheets at 295 K, for the sum over their triangles, in our DFT code (6 atoms): 214 s on 16 vCPUs (AMD EPYC).", "r²SCAN with spin–orbit coupling Fermi sheets at 295 K, for the sum over their triangles, in our DFT code (6 atoms): 1,304 s on 16 vCPUs (Intel Xeon)."]}